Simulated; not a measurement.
{"series": "The ions of Ru(dmpd)X, in the gas", "what_changes": "the ligand X", "about": "These values are gathered from the members' own records, and the series may have further members that aren't given here. A pair of members is compared in the methods that have both. The methods disagree on it if two put it in opposite orders, each by more than any stated margin, and it's otherwise too close to tell if one is within that margin. Signs are counted likewise. A percentage is null where the mean size is within the margin. Agreement between methods doesn't show that they're right.", "quantities": [{"quantity": "the vertical ionisation energy, in eV", "methods_and_checks": ["Single points in PySCF, in a triple-zeta basis with diffuse functions (quadruple zeta for CCSD(T)), on ωB97X-D3(BJ) structures, with a shared spin–orbit shift and, unless the value is vertical, zero-point energy. A member may never have been made. The check that follows covers only the members that are marked as within it. On 24 measured vertical ionisation energies of transition metals' compounds (d⁰ and d¹⁰ halides and oxides, metallocenes and two carbonyls), ωB97M-V is off by a mean of 0.22 eV (2.3%), which passes the limit of 5% that was set beforehand, as do its trends."], "members": [{"member": "RuCp(dmpd) (X = Cp)", "ωB97M-V": 7.05, "PBE0-D3(BJ)": 6.99, "r²SCAN-D4": 6.99, "B2GP-PLYP-D3(BJ)": 7.23}, {"member": "Ru(MeCp)(dmpd) (X = MeCp, methylcyclopentadienyl)", "ωB97M-V": 6.98, "PBE0-D3(BJ)": 6.92, "r²SCAN-D4": 6.9, "B2GP-PLYP-D3(BJ)": 7.16}, {"member": "Ru(EtCp)(dmpd) (X = EtCp, ethylcyclopentadienyl)", "ωB97M-V": 6.97, "PBE0-D3(BJ)": 6.9, "r²SCAN-D4": 6.88, "B2GP-PLYP-D3(BJ)": 7.14}, {"member": "Ru(dmpd)2 (X = dmpd, 2,4-dimethylpentadienyl)", "ωB97M-V": 7.07, "PBE0-D3(BJ)": 6.92, "r²SCAN-D4": 6.87, "B2GP-PLYP-D3(BJ)": 7.16}], "agreement": {"margin": 0.05, "all methods": {"on_each_member's_sign": {"agree": 4, "disagree": 0}, "on_each_pair's_order": {"agree": 2, "disagree": 0, "too_close_to_tell": 4}}, "PBE0-D3(BJ) against ωB97M-V": {"on_each_member's_sign": {"agree": 4, "disagree": 0}, "on_each_pair's_order": {"agree": 2, "disagree": 0, "too_close_to_tell": 4}, "mean_difference": -0.085, "mean_absolute_difference_as_percent_of_the_mean_size": 1.2, "mean_absolute_difference_in_changes_between_members_as_percent_of_their_mean_size": 75.7}, "r²SCAN-D4 against ωB97M-V": {"on_each_member's_sign": {"agree": 4, "disagree": 0}, "on_each_pair's_order": {"agree": 2, "disagree": 0, "too_close_to_tell": 4}, "mean_difference": -0.107, "mean_absolute_difference_as_percent_of_the_mean_size": 1.5, "mean_absolute_difference_in_changes_between_members_as_percent_of_their_mean_size": 116.2}, "B2GP-PLYP-D3(BJ) against ωB97M-V": {"on_each_member's_sign": {"agree": 4, "disagree": 0}, "on_each_pair's_order": {"agree": 2, "disagree": 0, "too_close_to_tell": 4}, "mean_difference": 0.155, "mean_absolute_difference_as_percent_of_the_mean_size": 2.2, "mean_absolute_difference_in_changes_between_members_as_percent_of_their_mean_size": 75.7}}}, {"quantity": "the adiabatic ionisation energy, in eV", "methods_and_checks": ["Single points in PySCF, in a triple-zeta basis with diffuse functions (quadruple zeta for CCSD(T)), on ωB97X-D3(BJ) structures, with a shared spin–orbit shift and, unless the value is vertical, zero-point energy. A member may never have been made. Each ion has the lowest form that any start reached. Other isomers weren't searched for, and may lie lower. The check that follows covers only the members that are marked as within it. On 23 measured adiabatic ionisation energies of transition metals' compounds (small oxides, carbonyls, Cp compounds and three monofluorides), ωB97M-V is off by a mean of 0.22 eV (2.9%), which passes the limit of 5% that was set beforehand, as do its trends."], "members": [{"member": "RuCp(dmpd) (X = Cp)", "ωB97M-V": 6.62, "PBE0-D3(BJ)": 6.58, "r²SCAN-D4": 6.55, "B2GP-PLYP-D3(BJ)": 6.77}, {"member": "Ru(MeCp)(dmpd) (X = MeCp, methylcyclopentadienyl)", "ωB97M-V": 6.54, "PBE0-D3(BJ)": 6.48, "r²SCAN-D4": 6.45, "B2GP-PLYP-D3(BJ)": 6.68}, {"member": "Ru(EtCp)(dmpd) (X = EtCp, ethylcyclopentadienyl)", "ωB97M-V": 6.53, "PBE0-D3(BJ)": 6.46, "r²SCAN-D4": 6.43, "B2GP-PLYP-D3(BJ)": 6.66}, {"member": "Ru(dmpd)2 (X = dmpd, 2,4-dimethylpentadienyl)", "ωB97M-V": 6.43, "PBE0-D3(BJ)": 6.38, "r²SCAN-D4": 6.37, "B2GP-PLYP-D3(BJ)": 6.63}], "agreement": {"margin": 0.05, "all methods": {"on_each_member's_sign": {"agree": 4, "disagree": 0}, "on_each_pair's_order": {"agree": 3, "disagree": 0, "too_close_to_tell": 3}}, "PBE0-D3(BJ) against ωB97M-V": {"on_each_member's_sign": {"agree": 4, "disagree": 0}, "on_each_pair's_order": {"agree": 5, "disagree": 0, "too_close_to_tell": 1}, "mean_difference": -0.055, "mean_absolute_difference_as_percent_of_the_mean_size": 0.8, "mean_absolute_difference_in_changes_between_members_as_percent_of_their_mean_size": 17.2}, "r²SCAN-D4 against ωB97M-V": {"on_each_member's_sign": {"agree": 4, "disagree": 0}, "on_each_pair's_order": {"agree": 5, "disagree": 0, "too_close_to_tell": 1}, "mean_difference": -0.08, "mean_absolute_difference_as_percent_of_the_mean_size": 1.2, "mean_absolute_difference_in_changes_between_members_as_percent_of_their_mean_size": 24.1}, "B2GP-PLYP-D3(BJ) against ωB97M-V": {"on_each_member's_sign": {"agree": 4, "disagree": 0}, "on_each_pair's_order": {"agree": 3, "disagree": 0, "too_close_to_tell": 3}, "mean_difference": 0.155, "mean_absolute_difference_as_percent_of_the_mean_size": 2.4, "mean_absolute_difference_in_changes_between_members_as_percent_of_their_mean_size": 37.9}}}, {"quantity": "the adiabatic electron affinity, in eV", "methods_and_checks": ["Single points in PySCF, in a triple-zeta basis with diffuse functions (quadruple zeta for CCSD(T)), on ωB97X-D3(BJ) structures, with a shared spin–orbit shift and, unless the value is vertical, zero-point energy. A member may never have been made. Each ion has the lowest form that any start reached. Other isomers weren't searched for, and may lie lower. The check that follows covers only the members that are marked as within it. On 36 measured adiabatic electron affinities of transition metals' compounds (mostly oxides and carbonyls, with only two halides), ωB97M-V is off by a mean of 0.20 eV (9.8%), which passes the limit of 12% that was set beforehand, as do its trends."], "members": [{"member": "RuCp(dmpd) (X = Cp)", "note": "RuCp(dmpd)⁻ has 1 stretched or broken Ru–C bond (3.93 Å). So this value isn't comparable with an intact ion's. In ωB97M-V the anion lies above the neutral and a free electron, so it's at best metastable.", "ωB97M-V": -0.5, "PBE0-D3(BJ)": -0.49, "r²SCAN-D4": -0.37, "B2GP-PLYP-D3(BJ)": -0.63}, {"member": "Ru(MeCp)(dmpd) (X = MeCp, methylcyclopentadienyl)", "note": "Ru(MeCp)(dmpd)⁻ has 1 stretched or broken Ru–C bond (3.92 Å). So this value isn't comparable with an intact ion's. In ωB97M-V the anion lies above the neutral and a free electron, so it's at best metastable.", "ωB97M-V": -0.56, "PBE0-D3(BJ)": -0.54, "r²SCAN-D4": -0.41}, {"member": "Ru(EtCp)(dmpd) (X = EtCp, ethylcyclopentadienyl)", "note": "Ru(EtCp)(dmpd)⁻ has 1 stretched or broken Ru–C bond (3.87 Å). So this value isn't comparable with an intact ion's. In ωB97M-V the anion lies above the neutral and a free electron, so it's at best metastable.", "ωB97M-V": -0.53, "PBE0-D3(BJ)": -0.51, "r²SCAN-D4": -0.38}, {"member": "Ru(dmpd)2 (X = dmpd, 2,4-dimethylpentadienyl)", "note": "Ru(dmpd)2⁻ has 1 stretched or broken Ru–C bond (3.96 Å). So this value isn't comparable with an intact ion's. In ωB97M-V the anion lies above the neutral and a free electron, so it's at best metastable.", "ωB97M-V": -0.25, "PBE0-D3(BJ)": -0.22, "r²SCAN-D4": -0.11, "B2GP-PLYP-D3(BJ)": -0.38}]}, {"quantity": "the peak of the total cross section for ionisation by electrons, in Å²", "methods_and_checks": ["The binary-encounter-Bethe (BEB) model, on PySCF's Hartree–Fock orbitals with its threshold moved to DFT's ionisation energy, or on G₀W₀'s levels from ωB97X-D3(BJ). Both have core potentials beyond Ne. On 1 measured peak cross section of a transition metal's compound, BEB on Hartree–Fock's levels is off by 0.30 Å² (2.0%), but that is too few to judge."], "members": [{"member": "RuCp(dmpd) (X = Cp)", "BEB on Hartree–Fock's levels": 33.7, "BEB on G₀W₀'s levels": 39.4}, {"member": "Ru(MeCp)(dmpd) (X = MeCp, methylcyclopentadienyl)", "BEB on Hartree–Fock's levels": 37.3, "BEB on G₀W₀'s levels": 42.5}, {"member": "Ru(EtCp)(dmpd) (X = EtCp, ethylcyclopentadienyl)", "BEB on Hartree–Fock's levels": 39.8, "BEB on G₀W₀'s levels": 45.4}, {"member": "Ru(dmpd)2 (X = dmpd, 2,4-dimethylpentadienyl)", "BEB on Hartree–Fock's levels": 40.0, "BEB on G₀W₀'s levels": 46.6}], "agreement": {"BEB on G₀W₀'s levels against BEB on Hartree–Fock's levels": {"on_each_member's_sign": {"agree": 4, "disagree": 0}, "on_each_pair's_order": {"agree": 6, "disagree": 0}, "mean_difference": 5.78, "mean_absolute_difference_as_percent_of_the_mean_size": 15.3, "mean_absolute_difference_in_changes_between_members_as_percent_of_their_mean_size": 20.1}}}, {"quantity": "the mean static electronic polarisability, in Å³", "methods_and_checks": ["ωB97M-V without its VV10 term, in PySCF, with all electrons in x2c-TZVPPall and diffuse functions. The polarisability is the electronic part alone, from the dipole in small static fields. The check that follows covers only the members that are marked as within it. On 16 measured polarisabilities (of hydrides, halides, three metallocenes and OsO4), ωB97M-V is off by a mean of 0.31 Å³ (3.6%), which passes the limit of 6% that was set beforehand, as do its trends."], "members": [{"member": "RuCp(dmpd) (X = Cp)", "ωB97M-V": 24.3}, {"member": "Ru(MeCp)(dmpd) (X = MeCp, methylcyclopentadienyl)", "ωB97M-V": 26.1}, {"member": "Ru(EtCp)(dmpd) (X = EtCp, ethylcyclopentadienyl)", "ωB97M-V": 27.8}, {"member": "Ru(dmpd)2 (X = dmpd, 2,4-dimethylpentadienyl)", "ωB97M-V": 28.8}]}]}